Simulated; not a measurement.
{"subject": "A step of wet etching: the Si–O bond of Si(NH₂)(OH)₂–OSiH₃, attacked in water by F⁻ with NH₄⁺, with 3 further water molecules", "context": "The cluster is a free molecule that stands for one site of silicon oxynitride, with no lattice to hold it. The etchant is met in ammonium fluoride. Clusters and etchants are crossed systematically, so this needn't be a workable etch, and one step's rate isn't a film's etch rate.", "cluster_smiles": "N[Si:1](O)(O)[O:2][SiH3]", "etchant_smiles": "[F-:3].[NH4+]", "numbered_atoms": "1 is the centre, 2 leaves it, and 3 or an atom like it attacks. Protons on N, O, S and halogens are free to move, so the names are of the starting forms.", "total_charge": 0, "method": {"search": "A learned potential (OrbMol-v2), with a correction for the solvent that we fitted to DFT, searched at random for the complexes, intermediates and saddles, with protons passing directly or by way of the other molecules. It kept only paths on which the named etchant breaks the named bond, though a water may bind the centre too, and which leave the cluster's other bonds whole. So an attack by another of the molecules, on another bond or on a capping group may be faster. Most of that search ran on a quicker network that we taught to copy the potential, which then refined the lowest. All structures are closed shells, so no path by way of radicals, or of the solid's own electrons and holes, was searched.", "structures_and_vibrations": "B3LYP-D4 in PySCF, in a C-PCM continuum of water with SMD's radii (but at least 2 Å for metals), then converged the lowest candidates, followed each saddle downhill to both its ends by relaxations in short steps, and gave the vibrations, by differences of its forces. Its basis is def2-SVP on H to F, and def2-TZVP on heavier atoms without the main groups' f functions, with diffuse functions on N, chalcogens and halogens. Every structure, vibration and energy here is from DFT or beyond. ", "energies": "Final energies are single points by PySCF, in the def2-TZVPD basis with density fitting, in SMD's continuum of water at 25 °C, with SMD18's radii for Br and I and at least 2 Å for each metal. Elements past Kr have def2's scalar-relativistic core potentials, and there is no other relativity, no spin–orbit coupling and no counterpoise correction. The second continuum is C-PCM, with 1.2 times the van der Waals radii (1.32 Å for H, and at least 2.4 Å for metals) and no surface tensions. The values in a vacuum are on the same structures. There most ions with two or more negative charges don't bind their last electrons, which only the basis holds in. CCSD(T) is a composite estimate of its basis limit in a vacuum, with ωB97M-V's solvation energy added: Hartree–Fock in quadruple zeta, MP2's correlation extrapolated from triple and quadruple zeta (both by PySCF), and Psi4's DLPNO-CCSD(T) less its local MP2 in triple zeta, with its normal cut-offs, but for a tight one on pairs and looser ones on triples. The bases are jun-cc-pV(n+d)Z for H, B to F and Al to Cl, cc-pwCVnZ for the d block, and aug-cc-pwCVnZ less its highest diffuse shell for the heavier p block, with core potentials from Cu on. The d block's outer cores and the heavier p block's d shells are correlated, and other cores are frozen. On 14 small reactions of ours, the local approximation was 0.014 eV (0.6% of their mean size) from canonical CCSD(T) on average, and at most 0.04 eV (3%), and bound every complex a little too weakly.", "charges_and_bond_orders": "Charges, Wiberg's bond orders (both in intrinsic atomic orbitals) and frontier levels are ωB97M-V's in SMD. Atoms are numbered by their lines in that point's own structure, and angles are in degrees.", "free_energies": "A free energy adds to each method's energy the zero-point and thermal terms of a rigid rotor and harmonic oscillator, with Grimme's free-rotor entropy for soft modes, at 1 mol/L. Each state is the lowest arrangement that was found for it, with no symmetry number or entropy of conformers, so values are for one bond. Changes of conformer and of hydrogen bonds, the moves of protons away from an intermediate's centre or within the reactants' and products' complexes, and a metal's uptake of water are all taken to be fast.", "barriers_and_rates": "The barrier is the largest rise in free energy along the path, from the separate reactants, their complex, or any intermediate that is reached before that rise's top. B3LYP-D4, with estimated thermal terms, judges which minima off the path are so reached. But where such a minimum seemed deep enough to raise the barrier, and its way in lay within about 30 kJ/mol of that top, ωB97M-V at 25 °C settles it for all methods. Every method's barrier is along the path that is lowest by ωB97M-V, which needn't be its own lowest. Rates are Eyring's, with no tunnelling or recrossing. The continuum is that of pure water at 25 °C at every temperature, which is a rough stand-in for a hot or concentrated bath, and its own entropy is counted in the energy. Bringing molecules together costs a gas's entropy here, so a barrier from the separate reactants probably grows too fast with temperature, by roughly 15 kJ/mol in 100 K, and these rates give no reliable activation energy."}, "known_errors": "These calculations missed their check against measurements, in every method. On 31 measured rates of molecules in water, ωB97M-V's barriers are 13 kJ/mol (17%) off on average, which is over a hundredfold in rate. It orders 49 of 53 clearly different pairs of molecules' rates rightly, but its differences are about as far off as the measured ones are large. Against 19 etch rates of Si, Ge and their compounds, each taken as one site's barrier, it's 27 kJ/mol (30%) off, and orders only 16 of 21 clear pairs rightly, so it doesn't predict selectivities. Its 22 activation energies are 30 kJ/mol (51%) too low on average. No molecule tested an oxidation, fluoride's attack on Si, or any bond of Si or Ge but Si–O, and nothing tested HfO₂, ZrO₂, a low-k film or any III–V compound but AlN. For Si–O bonds, ωB97M-V's barriers are 13 kJ/mol (19%) too high on average for four methylsiloxanes with H₃O⁺ and OH⁻, but 30 (30%) too low against six etch rates of silica. In our own tests, three new searches in place of the one, with an earlier and less thorough way of following them up, moved 102 barriers by 4 kJ/mol (6%) on average, 13 of them by over 10, and by at most 26. Converging and vibrating the structures again in a triple-zeta basis on every atom moved 21 smaller cases' barriers by 1.2 kJ/mol (1.4%) on average, and by at most 4. The forces leave out the grid's response. Adding it, on a finer grid, moved 34 structures' free energies by 0.3 kJ/mol on average (0.4% of a typical barrier), and by at most 3.", "separate_reactants": {"about": "The zero of every level is the cluster alone at 1 mol/L, and the etchant together with its waters at 1 mol/L, each in the continuum. That leaves out the coming together of F⁻ and NH₄⁺ from a dilute bath, whose free energy is −6 kJ/mol by ωB97M-V at 1 mol/L, from three waters round each. The etchant's waters are arranged as in a further search, for forms with fewer hydrogen bonds, whose softer vibrations lower the free energy. ", "cluster": {"centre": "Si2", "centre's_charge": 1.91, "centre's_neighbours": [{"atoms": "Si2–O5", "group": "O(Si), which leaves", "length_ang": 1.635, "bond_order": 0.7, "charge": -1.03, "hydrogen_bonds_accepted": 0}, {"atoms": "Si2–N1", "group": "NH₂", "length_ang": 1.692, "bond_order": 0.83, "charge": -1.07, "hydrogen_bonds_accepted": 0, "angle_from_the_leaving_atom": 117}, {"atoms": "Si2–O3", "group": "OH", "length_ang": 1.646, "bond_order": 0.73, "charge": -0.92, "hydrogen_bonds_accepted": 0, "angle_from_the_leaving_atom": 103}, {"atoms": "Si2–O4", "group": "OH", "length_ang": 1.642, "bond_order": 0.74, "charge": -0.92, "hydrogen_bonds_accepted": 0, "angle_from_the_leaving_atom": 107}], "highest_filled_eV": -10.074, "lowest_empty_eV": 0.682}, "etchant_with_its_waters": {"molecules": "F⁻ + NH₄⁺ + 3 H₂O", "highest_filled_eV": -11.274, "imaginary_modes_counted_as_real_per_cm": ["50i", "33i", "23i", "15i"]}}, "mechanism": "associative: the centre takes a new group, and the bond breaks afterwards", "lowest_path_found": [{"point": "the reactants' complex", "molecules": "Si₂H₇NO₃ + F⁻ + NH₄⁺ + 3 H₂O", "free_energy_at_25_C_kJ_per_mol": {"ωB97M-V": 27.2, "PBE0-D3(BJ)": 18.2, "r²SCAN-D4": 17.0, "LC-ωPBE-D3(BJ)": 31.3, "ωB97M-V in C-PCM": 17.7}, "energy_without_thermal_terms_by_ωB97M-V_kJ_per_mol": -61.1, "centre": "Si2", "centre's_charge": 1.89, "centre's_neighbours": [{"atoms": "Si2–O5", "group": "O(Si), which leaves", "length_ang": 1.634, "bond_order": 0.71, "charge": -1.02, "hydrogen_bonds_accepted": 0}, {"atoms": "Si2–N1", "group": "NH₂", "length_ang": 1.718, "bond_order": 0.78, "charge": -1.04, "hydrogen_bonds_accepted": 1, "angle_from_the_leaving_atom": 115}, {"atoms": "Si2–O3", "group": "OH", "length_ang": 1.628, "bond_order": 0.79, "charge": -0.95, "hydrogen_bonds_accepted": 0, "angle_from_the_leaving_atom": 106}, {"atoms": "Si2–O4", "group": "OH", "length_ang": 1.644, "bond_order": 0.73, "charge": -0.91, "hydrogen_bonds_accepted": 1, "angle_from_the_leaving_atom": 105}]}, {"point": "saddle 1", "what": "Between the two ends of its descents, Si2–F7 forms.", "unstable_mode_per_cm": "140i", "that_mode_mostly_changes": ["Si2–F7"], "free_energy_at_25_C_kJ_per_mol": {"ωB97M-V": 44.1, "PBE0-D3(BJ)": 44.2, "r²SCAN-D4": 39.7, "LC-ωPBE-D3(BJ)": 51.1, "ωB97M-V in C-PCM": 39.8}, "energy_without_thermal_terms_by_ωB97M-V_kJ_per_mol": -38.8, "centre": "Si2", "centre's_charge": 1.86, "centre's_neighbours": [{"atoms": "Si2–O5", "group": "O(Si), which leaves", "length_ang": 1.67, "bond_order": 0.64, "charge": -1.03, "hydrogen_bonds_accepted": 0}, {"atoms": "Si2–N1", "group": "NH₂", "length_ang": 1.732, "bond_order": 0.75, "charge": -1.01, "hydrogen_bonds_accepted": 1, "angle_from_the_leaving_atom": 100}, {"atoms": "Si2–O3", "group": "OH", "length_ang": 1.66, "bond_order": 0.72, "charge": -0.92, "hydrogen_bonds_accepted": 0, "angle_from_the_leaving_atom": 99}, {"atoms": "Si2–O4", "group": "OH", "length_ang": 1.657, "bond_order": 0.73, "charge": -0.92, "hydrogen_bonds_accepted": 0, "angle_from_the_leaving_atom": 99}, {"atoms": "Si2–F7", "group": "F", "length_ang": 2.234, "bond_order": 0.2, "charge": -0.67, "hydrogen_bonds_accepted": 2, "angle_from_the_leaving_atom": 178}], "other_imaginary_modes_counted_as_real_per_cm": ["1i"]}, {"point": "intermediate 1", "what": "an adduct", "molecules": "Si₂H₇NO₃F⁻ + NH₄⁺ + 3 H₂O", "free_energy_at_25_C_kJ_per_mol": {"ωB97M-V": 33.6, "PBE0-D3(BJ)": 31.7, "r²SCAN-D4": 29.3, "LC-ωPBE-D3(BJ)": 38.5, "ωB97M-V in C-PCM": 23.5}, "energy_without_thermal_terms_by_ωB97M-V_kJ_per_mol": -58.6, "centre": "Si2", "centre's_charge": 1.86, "centre's_neighbours": [{"atoms": "Si2–O5", "group": "O(Si), which leaves", "length_ang": 1.762, "bond_order": 0.52, "charge": -1.03, "hydrogen_bonds_accepted": 1}, {"atoms": "Si2–N1", "group": "NH₂", "length_ang": 1.749, "bond_order": 0.73, "charge": -1.01, "hydrogen_bonds_accepted": 1, "angle_from_the_leaving_atom": 92}, {"atoms": "Si2–O3", "group": "OH", "length_ang": 1.685, "bond_order": 0.69, "charge": -0.91, "hydrogen_bonds_accepted": 0, "angle_from_the_leaving_atom": 91}, {"atoms": "Si2–O4", "group": "OH", "length_ang": 1.698, "bond_order": 0.65, "charge": -0.88, "hydrogen_bonds_accepted": 1, "angle_from_the_leaving_atom": 89}, {"atoms": "Si2–F7", "group": "F", "length_ang": 1.756, "bond_order": 0.46, "charge": -0.67, "hydrogen_bonds_accepted": 0, "angle_from_the_leaving_atom": 178}]}, {"point": "saddle 2", "what": "Between the two ends of its descents, Si2–O5 breaks.", "unstable_mode_per_cm": "97i", "that_mode_mostly_changes": ["Si2–O5"], "free_energy_at_25_C_kJ_per_mol": {"ωB97M-V": 68.7, "PBE0-D3(BJ)": 64.4, "r²SCAN-D4": 59.8, "LC-ωPBE-D3(BJ)": 76.2, "ωB97M-V in C-PCM": 62.0}, "energy_without_thermal_terms_by_ωB97M-V_kJ_per_mol": -17.9, "centre": "Si2", "centre's_charge": 1.9, "centre's_neighbours": [{"atoms": "Si2–O5", "group": "O(Si), which leaves", "length_ang": 2.393, "bond_order": 0.19, "charge": -1.04, "hydrogen_bonds_accepted": 2}, {"atoms": "Si2–N1", "group": "NH₂", "length_ang": 1.723, "bond_order": 0.77, "charge": -1.02, "hydrogen_bonds_accepted": 1, "angle_from_the_leaving_atom": 82}, {"atoms": "Si2–O3", "group": "OH", "length_ang": 1.651, "bond_order": 0.74, "charge": -0.9, "hydrogen_bonds_accepted": 0, "angle_from_the_leaving_atom": 83}, {"atoms": "Si2–O4", "group": "OH", "length_ang": 1.64, "bond_order": 0.75, "charge": -0.93, "hydrogen_bonds_accepted": 0, "angle_from_the_leaving_atom": 83}, {"atoms": "Si2–F7", "group": "F", "length_ang": 1.649, "bond_order": 0.56, "charge": -0.62, "hydrogen_bonds_accepted": 0, "angle_from_the_leaving_atom": 178}]}, {"point": "the products' complex", "molecules": "SiH₆NO₃F + SiH₃O⁻ + NH₄⁺ + 2 H₂O", "free_energy_at_25_C_kJ_per_mol": {"ωB97M-V": 13.0, "PBE0-D3(BJ)": 6.8, "r²SCAN-D4": -1.7, "LC-ωPBE-D3(BJ)": 17.7, "ωB97M-V in C-PCM": 6.8}, "energy_without_thermal_terms_by_ωB97M-V_kJ_per_mol": -82.3, "centre": "Si2", "centre's_charge": 1.9, "centre's_neighbours": [{"atoms": "Si2–O5", "group": "O(Si), which leaves", "length_ang": 3.845, "bond_order": 0, "charge": -1.04, "hydrogen_bonds_accepted": 3}, {"atoms": "Si2–N1", "group": "NH₃", "length_ang": 1.971, "bond_order": 0.42, "charge": -0.77, "hydrogen_bonds_accepted": 0}, {"atoms": "Si2–O3", "group": "OH", "length_ang": 1.686, "bond_order": 0.67, "charge": -0.9, "hydrogen_bonds_accepted": 1}, {"atoms": "Si2–O4", "group": "OH", "length_ang": 1.676, "bond_order": 0.7, "charge": -0.93, "hydrogen_bonds_accepted": 0}, {"atoms": "Si2–F7", "group": "F", "length_ang": 1.712, "bond_order": 0.5, "charge": -0.65, "hydrogen_bonds_accepted": 0}, {"atoms": "Si2–O11", "group": "OH", "length_ang": 1.645, "bond_order": 0.75, "charge": -0.95, "hydrogen_bonds_accepted": 0}]}], "barrier": {"at_25_C_kJ_per_mol": {"ωB97M-V": 68.7, "PBE0-D3(BJ)": 64.4, "r²SCAN-D4": 59.8, "LC-ωPBE-D3(BJ)": 76.2, "ωB97M-V in C-PCM": 62.0}, "range_over_the_methods_kJ_per_mol": 16.4, "that_range_as_percent_of_ωB97M-V's_barrier": 24, "by_ωB97M-V_it_runs": "from the separate reactants to saddle 2", "its_parts_by_ωB97M-V_kJ_per_mol": {"energy_in_a_vacuum": -118.0, "the_continuum": 100.2, "zero_point_energy": 17.9, "thermal_enthalpy": -9.1, "minus_T_times_entropy": 77.7}, "the_same_rise_by_the_structures'_B3LYP-D4_kJ_per_mol": 77.2}, "rates": [{"celsius": 25, "barrier_by_ωB97M-V_kJ_per_mol": 68.7, "log10_of_the_rate_per_second_with_1_mol_per_L_of_etchant_with_its_parts_together": {"ωB97M-V": 0.8, "PBE0-D3(BJ)": 1.5, "r²SCAN-D4": 2.3, "LC-ωPBE-D3(BJ)": -0.6, "ωB97M-V in C-PCM": 1.9}}, {"celsius": 80, "barrier_by_ωB97M-V_kJ_per_mol": 81.9, "log10_of_the_rate_per_second_with_1_mol_per_L_of_etchant_with_its_parts_together": {"ωB97M-V": 0.8, "PBE0-D3(BJ)": 1.4, "r²SCAN-D4": 2.1, "LC-ωPBE-D3(BJ)": -0.3, "ωB97M-V in C-PCM": 1.8}}], "other_minima": [{"point": "intermediate 2", "what": "an adduct", "molecules": "Si₂H₉NO₄ + F⁻ + NH₄⁺ + 2 H₂O", "free_energy_at_25_C_kJ_per_mol": {"ωB97M-V": 10.4, "PBE0-D3(BJ)": 7.4, "r²SCAN-D4": 0.3, "LC-ωPBE-D3(BJ)": 12.6, "ωB97M-V in C-PCM": 4.8}, "energy_without_thermal_terms_by_ωB97M-V_kJ_per_mol": -84.6, "centre": "Si2", "centre's_charge": 1.85, "centre's_neighbours": [{"atoms": "Si2–O5", "group": "O(Si), which leaves", "length_ang": 1.678, "bond_order": 0.64, "charge": -1.03, "hydrogen_bonds_accepted": 0}, {"atoms": "Si2–N1", "group": "NH₃", "length_ang": 2.007, "bond_order": 0.39, "charge": -0.76, "hydrogen_bonds_accepted": 0, "angle_from_the_leaving_atom": 85}, {"atoms": "Si2–O3", "group": "OH", "length_ang": 1.66, "bond_order": 0.74, "charge": -0.95, "hydrogen_bonds_accepted": 0, "angle_from_the_leaving_atom": 117}, {"atoms": "Si2–O4", "group": "OH", "length_ang": 1.681, "bond_order": 0.69, "charge": -0.93, "hydrogen_bonds_accepted": 0, "angle_from_the_leaving_atom": 118}, {"atoms": "Si2–O11", "group": "OH", "length_ang": 1.739, "bond_order": 0.6, "charge": -0.9, "hydrogen_bonds_accepted": 1, "angle_from_the_leaving_atom": 96}]}, {"point": "intermediate 3", "what": "an adduct", "molecules": "Si₂H₇NO₃F⁻ + NH₄⁺ + 3 H₂O", "free_energy_at_25_C_kJ_per_mol": {"ωB97M-V": 12.7, "PBE0-D3(BJ)": 9.3, "r²SCAN-D4": 1.4, "LC-ωPBE-D3(BJ)": 15.5, "ωB97M-V in C-PCM": 9.1}, "energy_without_thermal_terms_by_ωB97M-V_kJ_per_mol": -68.8, "centre": "Si2", "centre's_charge": 1.86, "centre's_neighbours": [{"atoms": "Si2–O5", "group": "O(Si), which leaves", "length_ang": 1.679, "bond_order": 0.64, "charge": -1.03, "hydrogen_bonds_accepted": 0}, {"atoms": "Si2–N1", "group": "NH₃", "length_ang": 2.002, "bond_order": 0.39, "charge": -0.76, "hydrogen_bonds_accepted": 0, "angle_from_the_leaving_atom": 86}, {"atoms": "Si2–O3", "group": "OH", "length_ang": 1.681, "bond_order": 0.7, "charge": -0.93, "hydrogen_bonds_accepted": 0, "angle_from_the_leaving_atom": 118}, {"atoms": "Si2–O4", "group": "O", "length_ang": 1.616, "bond_order": 0.84, "charge": -1.03, "hydrogen_bonds_accepted": 3, "angle_from_the_leaving_atom": 118}, {"atoms": "Si2–F7", "group": "F", "length_ang": 1.742, "bond_order": 0.48, "charge": -0.65, "hydrogen_bonds_accepted": 0, "angle_from_the_leaving_atom": 91}], "imaginary_modes_counted_as_real_per_cm": ["11i"]}], "ways_into_side_wells": [{"from": "the reactants' complex", "to": "intermediate 2", "point": "saddle 3", "what": "Between the two ends of its descents, Si2–O11 forms, H15 moves from O9 to O4 and H26 moves from O11 to O9.", "unstable_mode_per_cm": "776i", "that_mode_mostly_changes": ["O9–H15", "O4–H15"], "free_energy_at_25_C_kJ_per_mol": {"ωB97M-V": 71.1, "PBE0-D3(BJ)": 60.9, "r²SCAN-D4": 49.9, "LC-ωPBE-D3(BJ)": 69.8, "ωB97M-V in C-PCM": 61.4}, "energy_without_thermal_terms_by_ωB97M-V_kJ_per_mol": -19.6, "centre": "Si2", "centre's_charge": 1.84, "centre's_neighbours": [{"atoms": "Si2–O5", "group": "O(Si), which leaves", "length_ang": 1.652, "bond_order": 0.68, "charge": -1.02, "hydrogen_bonds_accepted": 0}, {"atoms": "Si2–N1", "group": "NH₃", "length_ang": 1.936, "bond_order": 0.45, "charge": -0.76, "hydrogen_bonds_accepted": 0, "angle_from_the_leaving_atom": 90}, {"atoms": "Si2–O3", "group": "OH", "length_ang": 1.652, "bond_order": 0.75, "charge": -0.94, "hydrogen_bonds_accepted": 0, "angle_from_the_leaving_atom": 118}, {"atoms": "Si2–O4", "group": "OH", "length_ang": 1.625, "bond_order": 0.82, "charge": -0.99, "hydrogen_bonds_accepted": 1, "angle_from_the_leaving_atom": 120}, {"atoms": "Si2–O11", "group": "OH₂", "length_ang": 1.991, "bond_order": 0.37, "charge": -0.73, "hydrogen_bonds_accepted": 0, "angle_from_the_leaving_atom": 88}], "other_changing_bonds": [{"atoms": "O4–H15", "length_ang": 1.165, "bond_order": 0.47}, {"atoms": "O9–H15", "length_ang": 1.265, "bond_order": 0.39}]}, {"from": "the reactants' complex", "to": "intermediate 3", "point": "saddle 4", "what": "Between the two ends of its descents, Si2–F7 forms.", "unstable_mode_per_cm": "134i", "that_mode_mostly_changes": ["Si2–F7"], "free_energy_at_25_C_kJ_per_mol": {"ωB97M-V": 50.7, "PBE0-D3(BJ)": 48.4, "r²SCAN-D4": 40.7, "LC-ωPBE-D3(BJ)": 53.0, "ωB97M-V in C-PCM": 56.3}, "energy_without_thermal_terms_by_ωB97M-V_kJ_per_mol": -28.7, "centre": "Si2", "centre's_charge": 1.86, "centre's_neighbours": [{"atoms": "Si2–O5", "group": "O(Si), which leaves", "length_ang": 1.639, "bond_order": 0.7, "charge": -1.02, "hydrogen_bonds_accepted": 0}, {"atoms": "Si2–N1", "group": "NH₃", "length_ang": 1.887, "bond_order": 0.47, "charge": -0.78, "hydrogen_bonds_accepted": 0, "angle_from_the_leaving_atom": 95}, {"atoms": "Si2–O3", "group": "OH", "length_ang": 1.649, "bond_order": 0.73, "charge": -0.92, "hydrogen_bonds_accepted": 0, "angle_from_the_leaving_atom": 115}, {"atoms": "Si2–O4", "group": "O", "length_ang": 1.575, "bond_order": 1.0, "charge": -1.07, "hydrogen_bonds_accepted": 2, "angle_from_the_leaving_atom": 119}, {"atoms": "Si2–F7", "group": "F", "length_ang": 2.395, "bond_order": 0.15, "charge": -0.66, "hydrogen_bonds_accepted": 2, "angle_from_the_leaving_atom": 81}]}], "net_reaction": {"about": "That bond's reaction with the neutral reagent, between separate molecules in the continuum with no explicit water, each at 1 mol/L but for water, which is pure. Against eight measured equilibria, ωB97M-V's net reactions are 28 kJ/mol (109%) too favourable for the four in which HF replaces a borate's OH, and 6 (47%) off on average for the rest. Against the NBS tables (Wagman et al., J. Phys. Chem. Ref. Data 11, Suppl. 2, 1982), ωB97M-V in SMD hydrates a lone HF 14 kJ/mol (43%) too weakly, and a water 4 kJ/mol (16%) too strongly, which by itself makes the side with HF too high.", "smiles": "F + N[Si](O)(O)O[SiH3] >> N[Si](O)(O)F + O[SiH3]", "free_energy_at_25_C_kJ_per_mol": {"ωB97M-V": -33.1, "PBE0-D3(BJ)": -31.2, "r²SCAN-D4": -35.5, "LC-ωPBE-D3(BJ)": -30.6, "CCSD(T)": -31.0, "ωB97M-V in C-PCM": -29.8}, "energy_without_thermal_terms_by_ωB97M-V_kJ_per_mol": -26.9}, "other_saddles_or_held_points": {"about": "These are the structures' own B3LYP-D4 energies, with no thermal terms, above the reactants' complex. None is on the paths above.", "list": [{"between": ["intermediate 2", "an adduct"], "is_a_saddle": true, "energy_kJ_per_mol": 52.3, "changing_bonds_ang": ["Si–F 2.37"]}, {"between": ["the products' complex", "an adduct"], "is_a_saddle": true, "energy_kJ_per_mol": 63.0, "changing_bonds_ang": ["Si–O 2.68"]}, {"between": ["the products' complex", "intermediate 3"], "is_a_saddle": true, "energy_kJ_per_mol": 79.7, "changing_bonds_ang": ["Si–O 2.61"]}]}, "starts_in_the_search": 9509, "series": ["Si–OSiH₃, with OH or NH₂ on the centre, in which what changes is the number of NH₂ groups on the centre", "Si(NH₂)(OH)₂–OSiH₃ with each etchant"], "structures_ang": {"the separate cluster": ["N 1.015 1.491 1.122", "Si -0.299 0.729 0.376", "O -1.072 -0.232 1.466", "O -1.220 1.950 -0.220", "O 0.027 -0.289 -0.861", "Si 0.320 -1.846 -1.307", "H 1.499 2.260 0.663", "H 1.644 0.965 1.724", "H -1.303 0.148 2.327", "H -1.840 1.751 -0.938", "H -0.870 -2.689 -1.037", "H 0.619 -1.855 -2.758", "H 1.481 -2.383 -0.555"], "the reactants' complex": ["N -0.983 1.015 -2.052", "Si -0.719 -0.403 -1.119", "O 0.850 -0.829 -1.208", "O -1.242 -0.103 0.411", "O -1.566 -1.711 -1.612", "Si -1.454 -3.316 -1.964", "F 2.556 0.814 -0.291", "N 1.754 0.552 2.210", "O -0.477 2.261 1.491", "O 0.900 2.824 -0.773", "O 0.055 -1.783 2.221", "H -0.682 0.991 -3.027", "H -1.907 1.445 -2.001", "H 1.552 -0.188 -0.870", "H -1.027 0.776 0.822", "H -2.798 -3.782 -2.375", "H -1.006 -4.074 -0.771", "H -0.491 -3.533 -3.071", "H 1.043 1.294 2.314", "H 2.162 0.630 1.233", "H 2.484 0.658 2.920", "H 1.273 -0.364 2.322", "H 0.006 2.634 0.705", "H -1.137 2.922 1.746", "H 0.242 2.322 -1.312", "H 1.612 2.151 -0.608", "H -0.457 -1.934 3.030", "H -0.542 -1.271 1.630"], "saddle 1": ["N -1.176 -0.022 -0.100", "Si -0.368 -0.927 -1.336", "O 0.887 -1.897 -0.846", "O -0.276 -0.316 -2.874", "O -1.511 -2.114 -1.605", "Si -1.737 -3.701 -1.279", "F 1.203 0.628 -1.012", "N 1.832 0.847 1.603", "O 0.816 3.522 1.734", "O 0.495 3.155 -0.967", "O -0.261 -0.962 2.379", "H -0.925 0.957 0.016", "H -2.192 -0.115 -0.106", "H 1.699 -1.403 -0.662", "H 0.364 0.410 -2.936", "H -3.115 -4.064 -1.693", "H -1.583 -3.982 0.172", "H -0.775 -4.550 -2.029", "H 1.538 1.820 1.830", "H 1.726 0.720 0.567", "H 2.801 0.688 1.894", "H 1.193 0.174 2.074", "H 0.614 3.465 0.766", "H -0.049 3.573 2.170", "H -0.411 3.208 -1.304", "H 0.746 2.196 -1.043", "H -0.860 -0.639 3.068", "H -0.675 -0.675 1.517"], "intermediate 1": ["N -0.285 1.189 2.170", "Si 0.922 0.112 1.504", "O 2.580 0.406 1.565", "O 0.387 -1.337 0.798", "O 0.822 0.887 -0.074", "Si 1.924 1.592 -1.053", "F 1.006 -0.709 3.054", "N -1.743 0.437 -1.086", "O 1.051 -2.276 -1.639", "O -1.335 -1.749 -2.854", "O -2.746 -0.005 1.568", "H -0.387 2.098 1.723", "H -0.300 1.295 3.183", "H 3.000 0.076 2.372", "H 0.305 -2.059 1.437", "H 2.984 0.647 -1.495", "H 2.576 2.770 -0.425", "H 1.197 2.060 -2.264", "H -1.712 -0.382 -1.733", "H -2.297 0.219 -0.233", "H -0.769 0.665 -0.776", "H -2.154 1.243 -1.566", "H 1.800 -1.769 -1.987", "H 0.867 -1.893 -0.741", "H -0.454 -1.995 -2.472", "H -1.892 -2.533 -2.726", "H -3.454 0.574 1.887", "H -1.895 0.436 1.860"], "saddle 2": ["N 0.166 -1.547 -1.784", "Si 1.246 -0.218 -1.595", "O 1.191 1.112 -2.572", "O 1.891 0.014 -0.105", "O -0.684 0.802 -0.612", "Si -2.086 1.221 -1.308", "F 2.549 -0.930 -2.312", "N -0.894 -0.844 1.601", "O 0.652 2.201 1.126", "O 0.344 -3.202 0.498", "O 0.548 0.811 3.480", "H -0.834 -1.376 -1.719", "H 0.362 -2.157 -2.578", "H 0.540 1.780 -2.315", "H 1.570 0.776 0.421", "H -2.771 0.048 -1.934", "H -3.040 1.811 -0.324", "H -1.893 2.231 -2.394", "H -0.443 -1.751 1.365", "H -0.383 -0.376 2.376", "H -1.866 -1.006 1.879", "H -0.860 -0.218 0.749", "H 0.922 3.075 0.810", "H 0.022 1.820 0.439", "H 1.273 -3.317 0.749", "H 0.369 -2.678 -0.348", "H 0.671 1.423 2.716", "H 1.438 0.495 3.694"], "the products' complex": ["N 1.310 -1.129 1.192", "Si 1.308 0.766 1.733", "O 2.491 0.980 0.551", "O 1.735 0.184 3.245", "O -1.668 -0.529 -0.330", "Si -3.104 -1.125 0.101", "F 1.442 2.392 2.252", "N -1.005 1.554 -1.861", "O 1.671 0.566 -2.107", "O 0.267 -1.742 -1.579", "O -0.277 0.956 1.333", "H 1.079 -1.308 0.205", "H 2.228 -1.551 1.359", "H 2.859 1.876 0.538", "H 1.876 0.882 3.901", "H -4.240 -0.468 -0.617", "H -3.375 -0.954 1.562", "H -3.219 -2.590 -0.180", "H -1.499 1.623 -2.756", "H 0.006 1.355 -2.028", "H 0.641 -1.671 1.747", "H -1.103 2.440 -1.356", "H 1.269 -0.330 -2.055", "H -1.394 0.748 -1.271", "H 0.018 -2.582 -1.989", "H -0.563 -1.365 -1.146", "H -0.771 0.301 0.757", "H 2.019 0.719 -1.200"], "intermediate 2": ["N 1.642 -1.400 -2.496", "Si 0.992 -0.368 -0.901", "O -0.519 -0.842 -1.401", "O 2.021 -1.393 -0.055", "O 1.657 0.968 -1.668", "Si 2.093 2.477 -1.192", "F -2.761 -0.184 -0.209", "N -2.566 -1.568 1.988", "O 0.026 -0.838 2.821", "O -1.741 2.096 0.422", "O 0.527 0.471 0.549", "H 2.658 -1.342 -2.603", "H 1.402 -2.393 -2.438", "H -1.320 -0.565 -0.885", "H 2.044 -1.222 0.897", "H 0.918 3.298 -0.810", "H 3.042 2.436 -0.050", "H 2.765 3.125 -2.345", "H -2.231 1.270 0.146", "H -2.614 -2.573 1.792", "H 1.230 -1.044 -3.362", "H -2.694 -1.013 1.083", "H 0.085 -0.204 3.551", "H -3.304 -1.330 2.658", "H -1.751 2.674 -0.355", "H 0.239 -0.314 1.998", "H -0.210 1.115 0.469", "H -1.630 -1.335 2.397"], "intermediate 3": ["N 1.246 -1.424 1.921", "Si -0.477 -0.627 1.285", "O -1.192 -1.781 2.275", "O -0.073 -0.914 -0.253", "O 0.054 0.799 1.994", "Si -0.560 2.323 2.003", "F -2.029 0.079 0.930", "N -1.631 0.132 -2.070", "O 1.860 0.652 -1.142", "O 1.054 -3.155 -1.068", "O 0.189 2.342 -2.501", "H 2.046 -0.938 1.507", "H 1.361 -1.378 2.937", "H -2.158 -1.720 2.288", "H -2.546 0.380 -1.686", "H 0.464 3.200 2.623", "H -1.804 2.417 2.808", "H -0.834 2.817 0.630", "H 0.636 -2.302 -0.739", "H -1.130 0.993 -2.365", "H -1.763 -0.481 -2.879", "H -1.023 -0.357 -1.297", "H 1.157 0.018 -0.796", "H 2.428 0.115 -1.713", "H 1.329 -2.409 1.653", "H 1.999 -3.052 -0.885", "H 0.878 1.781 -2.061", "H 0.517 2.490 -3.400"], "saddle 3": ["N 1.401 -1.044 -2.218", "Si 0.594 0.130 -0.907", "O -0.857 -0.052 -1.676", "O 1.035 -0.836 0.323", "O 1.595 1.350 -1.398", "Si 1.829 2.947 -1.072", "F -2.677 0.862 -0.021", "N -2.193 -1.028 1.845", "O 0.307 0.041 2.457", "O -0.588 -3.041 0.504", "O -0.255 1.409 0.361", "H 2.406 -1.161 -2.052", "H 0.988 -1.981 -2.198", "H -1.659 0.263 -1.185", "H 0.771 -0.475 1.399", "H 0.624 3.749 -1.393", "H 2.207 3.162 0.345", "H 2.947 3.394 -1.938", "H -0.843 -3.307 -0.393", "H -1.859 -1.878 1.352", "H 1.298 -0.695 -3.176", "H -2.522 -0.320 1.138", "H 1.009 0.249 3.089", "H -2.943 -1.264 2.501", "H 0.062 -2.304 0.376", "H -0.044 1.102 1.306", "H -1.263 1.357 0.284", "H -1.368 -0.628 2.347"], "saddle 4": ["N 1.107 -2.123 1.895", "Si 0.014 -0.937 0.917", "O -1.303 -1.213 1.869", "O 0.114 -1.513 -0.545", "O 0.871 0.409 1.290", "Si 0.842 2.034 1.011", "F -1.531 0.716 0.132", "N 0.564 0.021 -2.646", "O -3.184 2.039 1.665", "O 1.821 -3.425 -1.266", "O -1.697 1.687 -2.241", "H 2.072 -2.125 1.545", "H 1.157 -1.892 2.894", "H -2.052 -0.652 1.608", "H 0.565 -0.530 -3.510", "H 2.134 2.549 1.534", "H -0.251 2.707 1.747", "H 0.773 2.349 -0.434", "H 1.193 -2.703 -0.977", "H -0.210 0.720 -2.672", "H 1.461 0.509 -2.563", "H 0.406 -0.618 -1.788", "H -2.627 2.587 2.236", "H -2.539 1.553 1.086", "H 0.774 -3.092 1.833", "H 2.704 -3.047 -1.141", "H -1.663 1.355 -1.297", "H -1.514 2.636 -2.184"]}, "run_times": ["search by a learned potential (OrbMol-v2) plus a model of solvation (28 atoms): 801 s on 32 vCPUs (Intel Xeon).", "convergence of saddles, with the descents to their ends, by B3LYP-D4 in C-PCM water, in PySCF, 7 runs (28 atoms): 579 to 908 s each on 8 vCPUs (AMD EPYC).", "relaxation of the lowest candidates by B3LYP-D4 in C-PCM water, in PySCF, 5 runs (28 atoms): 257 to 630 s each on 8 vCPUs (AMD EPYC, Intel Xeon).", "vibrations by B3LYP-D4 in C-PCM water, in PySCF, 9 runs (28 atoms): 849 to 1,226 s each on 16 vCPUs (AMD EPYC, Intel Xeon).", "def2-TZVPD single points in PySCF, in four functionals in SMD water, and in ωB97M-V also in C-PCM and a vacuum, 17 runs (2 to 28 atoms): 11 to 1,384 s each on 4 vCPUs (AMD EPYC, Intel Xeon).", "search by a learned potential (OrbMol-v2) plus a model of solvation, 3 runs (13 to 15 atoms): 108 to 397 s each on 16 vCPUs (AMD EPYC).", "relaxation of the lowest candidates by B3LYP-D4 in C-PCM water, in PySCF, 9 runs (2 to 15 atoms): 12 to 224 s each on 4 vCPUs (AMD EPYC, Intel Xeon).", "vibrations by B3LYP-D4 in C-PCM water, in PySCF, 5 runs (2 to 15 atoms): 7 to 250 s each on 4 vCPUs (AMD EPYC).", "search by a learned potential (OrbMol-v2) plus a model of solvation, 3 runs (2 to 9 atoms): 11 to 216 s each on 4 vCPUs (AMD EPYC)."]}